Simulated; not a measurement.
{"molecule": "SnH2(NH2)", "what": "The cross section and rate for the ionisation of amidodihydridotin by electrons, with its polarisability, in the gas", "formula": "H4NSn", "ligands": {"NH2": "amido"}, "about": "Each species is calculated as one molecule in vacuum, in its lowest form found. Molecules are chosen to fill series, and some have never been made.", "series": ["The ions of MH2(NH2), in the gas", "The ions of Sn(NH2)X2, in the gas", "The ions of SnH2X, in the gas", "The ions of SnHₙ(NH2), in the gas", "The ions of SnH₃₋ₙ(NH2)ₙ, in the gas", "The ions of SnH2(NH2)ₙ, in the gas"], "method": {"structure": "The lowest form found of the neutral, a doublet, from starts that the learned potential OrbMol-v2 proposed. It was relaxed in ωB97X-D3(BJ), in PySCF.", "cross_section": "The binary-encounter-Bethe (BEB) model of Kim and Rudd (Phys. Rev. A 50, 3954), a formula with no fitted constant, on the binding and kinetic energies of Hartree–Fock orbitals from PySCF 2.15.1. Those are in def2-TZVP. The level with the largest share (95%) of the orbital that ωB97X-D3(BJ)'s ion lacks is moved to ωB97M-V's vertical ionisation energy, as is any that lies above that, and the others keep Hartree–Fock's energies, which are often too deep. The rates depend strongly on those levels, so they're rougher than the peak. It's the total over all the ions that a collision gives, but leaves out excitation followed by autoionisation. Orbitals of like energies are listed together. Atoms beyond Ne have that basis uncontracted, and SBKJC core potentials, after Huo and Kim (Chem. Phys. Lett. 319, 576). Ionisation from those cores is left out.", "on_G₀W₀'s_levels": "The same sum, on ωB97X-D3(BJ)'s orbitals in that basis, with their binding energies from PySCF's G₀W₀ (density-fitted, by analytic continuation), and with no level moved. Each estimates a band of the photoelectron spectrum, without spin–orbit coupling, though beyond about 20 eV a real band often breaks up into satellites. Levels that DFT puts deeper than 40 eV only keep DFT's energies, and are marked so. A level's make-up is Löwdin's, in the free atoms' orbitals. Each spin has levels of its own, which only roughly stand for the ion's multiplets.", "dipole_and_polarisability": "ωB97M-V without its VV10 term, in PySCF, with all electrons in x2c-TZVPPall and diffuse functions. The polarisability is the electronic part alone, from the dipole in small static fields."}, "checks_against_measurements": ["On 13 measured peak cross sections of main-group molecules (etchants, CO2 and halides of Si, Ga, Ge and Sn), BEB on Hartree–Fock's levels is off by a mean of 1.54 Å² (20.6%), and it misses the limits that were set beforehand (20% in values, 50% in their differences, and 85% of those with the right sign). Its mean signed error is -9.8%, and its largest is 3.71 Å². Its differences between related molecules are 38% off, and 10 of the 11 that are clearly not zero have the right sign. On those 13, BEB on G₀W₀'s levels is off by 22.7%, and misses the limits too. On 7 more (alcohols, oxides of nitrogen and C2H2), which are too few to judge, the two are off by 12.5% and 20.6%, or 16.1% and 19.5% with a rough value for SiMe4.", "The rates, and the cross sections away from the peak, aren't checked.", "On 240 measured photoelectron bands up to 20 eV, of 50 small closed-shell molecules with no metal (matched in order), G₀W₀ is off by a mean of 0.24 eV (1.6%) and at most 1.0 eV, which passes the limit of 3% that was set beforehand. On 58 measured first bands of closed shells, many with heavy atoms, G₀W₀ is off by a mean of 0.15 eV (1.3%) and at most 0.5 eV, which passes the limit of 3% that was set beforehand. Radicals' aren't checked.", "On 16 measured polarisabilities (of hydrides, halides, three metallocenes and OsO4), ωB97M-V is off by a mean of 0.31 Å³ (3.6%), which passes the limit of 6% that was set beforehand, as do its trends. It had no case like this one, so this counts as unchecked."], "vertical_ionisation_energy_eV": {"ωB97M-V": 7.79, "PBE0-D3(BJ)": 7.76, "r²SCAN-D4": 7.78, "B2GP-PLYP-D3(BJ)": 7.7, "CCSD(T)": 7.67}, "Hartree–Fock_orbitals_[binding_eV,kinetic_eV,electrons]": [[8.4, 16.7, 1, "moved to the ionisation energy"], [10.4, 34.0, 1], [11.7, 12.6, 1], [11.9, 34.9, 1], [12.3, 12.9, 1], [13.0, 28.9, 1], [13.5, 30.9, 1], [17.2, 16.3, 1], [17.3, 34.5, 2], [18.2, 14.1, 1], [30.1, 48.3, 2], [422.7, 602.0, 2]], "BEB_cross_section_Å²": {"8 eV": 0.0352, "10 eV": 0.389, "12 eV": 0.815, "15 eV": 1.95, "20 eV": 3.74, "30 eV": 6.03, "50 eV": 7.49, "70 eV": 7.56, "100 eV": 7.07, "200 eV": 5.32, "500 eV": 3.0, "1000 eV": 1.78}, "its_peak": {"eV": 62, "Å²": 7.61}, "BEB_rate_coefficient_for_Maxwellian_electrons_m³_per_s": {"kT = 2 eV": {"value": 4.9e-16, "with_the_methods'_highest_and_lowest_ionisation_energies": [4.9e-16, 5.2e-16]}, "kT = 3 eV": {"value": 2.9e-15, "with_the_methods'_highest_and_lowest_ionisation_energies": [2.9e-15, 3e-15]}, "kT = 5 eV": {"value": 1.5e-14, "with_the_methods'_highest_and_lowest_ionisation_energies": [1.5e-14, 1.5e-14]}, "kT = 10 eV": {"value": 6.4e-14, "with_the_methods'_highest_and_lowest_ionisation_energies": [6.4e-14, 6.5e-14]}}, "on_G₀W₀'s_levels": {"G₀W₀_levels_[binding_eV,kinetic_eV,electrons,make-up]": [[7.9, 19.0, 1, "49% Sn 5p, 21% N 2p"], [9.8, 34.6, 1, "80% N 2p"], [10.7, 34.2, 1, "74% N 2p"], [11.4, 12.9, 1, "63% H 1s, 34% Sn 5p"], [11.8, 13.3, 1, "64% H 1s, 32% Sn 5p"], [12.4, 30.5, 1, "48% N 2p, 26% H 1s"], [12.7, 31.8, 1, "53% N 2p, 23% H 1s"], [16.2, 15.1, 1, "45% Sn 5s, 28% H 1s"], [16.3, 35.2, 2, "64% N 2p, 32% H 1s"], [16.7, 13.9, 1, "49% Sn 5s, 28% H 1s"], [26.1, 49.0, 2, "62% N 2s, 29% H 1s"], [391.6, 601.5, 2, "100% N 1s", "DFT's"]], "BEB_cross_section_Å²": {"8 eV": 0.0106, "10 eV": 0.34, "12 eV": 0.884, "15 eV": 2.17, "20 eV": 4.16, "30 eV": 6.6, "50 eV": 8.11, "70 eV": 8.15, "100 eV": 7.6, "200 eV": 5.69, "500 eV": 3.2, "1000 eV": 1.9}, "its_peak": {"eV": 60, "Å²": 8.21}, "BEB_rate_coefficient_for_Maxwellian_electrons_m³_per_s": {"kT = 2 eV": 4.9e-16, "kT = 3 eV": 3.1e-15, "kT = 5 eV": 1.6e-14, "kT = 10 eV": 7e-14}, "agreement": "Its first level, at 7.93 eV, is 2% above ωB97M-V's vertical ionisation energy. Its peak is 8% above that on Hartree–Fock's levels, and its rate at kT = 3 eV is 7% above theirs."}, "in_ωB97M-V": {"dipole_moment_D": 1.31, "mean_polarisability_Å³": 8.5}, "atoms_in_ωB97X-D3(BJ)_Å": "Sn 0.000 0.000 0.000; H -1.272 0.377 -1.096; H -0.089 1.021 1.382; N 1.687 0.595 -0.959; H 2.542 0.542 -0.421; H 1.851 0.175 -1.865", "run_times": ["ωB97X-D3(BJ) relaxations of a neutral species, with its vibrations, and its single points in four functionals and with spin–orbit coupling, and its ions at that structure, its Hartree–Fock orbitals and its dipole in small fields, in PySCF (6 atoms): 200 s on 4 vCPUs (AMD EPYC).", "ωB97X-D3(BJ) single points of a neutral and its cation, with the neutral's Hartree–Fock orbitals and G0W0 levels, in PySCF (6 atoms): 31 s on 4 vCPUs (Intel Xeon)."]}